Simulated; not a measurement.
{"formula": "CrRh", "space_group": "Cmmm", "property": "magnetic ground state among collinear orders", "method": {"name": "r²SCAN", "program": "dft", "known_error": "On metals of V to Ni other than oxides and halides in our tests, it told rightly whether a magnet has a net moment or is an antiferromagnet in 82 of 96, made strong magnets' net moments 14% too large on average, and gave moments to 13 of 22 that have no magnetic order. Its competing phases and elements may have used any of our builds. Put on one zero, their energies agreed within 0.13 meV per atom in nine of ten, but about one magnetic run in fifty ended in another state."}, "notes": ["The moments are spins alone, and a site's is that within a sphere whose radius is about 0.4 of its atom's shortest bond.", "Plain r²SCAN's moments in the antiferromagnetic metals that we tested were about right where the measured ones are large, but 1 to 2 μB too high where those are about 2 μB or less. Plain r²SCAN also gives moments, small or large, to many metals that have no magnetic order.", "r²SCAN's large moments on Cr made several metals' volumes over 5% too large in our tests."], "caution": "Some of these results are doubtful; see the notes after them.", "values": {"magnetic_order": "antiferromagnetic", "kind_of_order_is_decided_in_this_method": true, "net_moment_μB_per_formula_unit": 0.0, "site_moments_μB": {"Cr": [2.65, -2.65]}, "list_of_orders": [{"order": "the ground state's order (spins opposed in all of the Cr–Cr pairs at 2.45 Å, all at 2.76 Å and none at 3.36 Å)", "energy_meV_per_magnetic_atom": -374}, {"order": "spins opposed in all of the Cr–Cr pairs at 2.45 Å, all at 2.76 Å and all at 3.36 Å", "energy_meV_per_magnetic_atom": -277}, {"order": "spins opposed in all of the Cr–Cr pairs at 2.45 Å, none at 2.76 Å and all at 3.36 Å", "energy_meV_per_magnetic_atom": -271}, {"order": "spins opposed in all of the Cr–Cr pairs at 2.45 Å, none at 2.76 Å and none at 3.36 Å", "energy_meV_per_magnetic_atom": -225}, {"order": "parallel spins", "energy_meV_per_magnetic_atom": 0}]}, "structure": {"cell": {"a": 5.892, "b": 6.646, "c": 2.758}, "sites": [["Cr", "4g", 0.2082, 0, 0], ["Rh", "4j", 0, 0.289, 0.5]], "relaxed_in": "r²SCAN", "starting_structure": "a calculated one from the Alexandria database"}, "ground_state": {"method": "r²SCAN", "program": "dft", "energy_above_hull_meV_per_atom": 0}, "notes_on_the_results": {"notes": ["By their coarse meshes of k-points, the list's energies can be several meV off.", "Spins are opposed in all of the Cr–Cr pairs at 2.45 Å and in all at 2.76 Å.", "This is the lowest state found from 29 collinear starts. The list's distances and energies, per Cr, are from rougher runs with fewer k-points, on one structure close to the final one. With the two compared states relaxed and with the full k-points, this state lies 220 meV per Cr below parallel spins. The list leaves out further states, from −221 up."]}}